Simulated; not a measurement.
{"formula": "MoP3O9", "space_group": "Cc", "property": "Bader charges", "method": {"name": "r²SCAN+U (U = 2.7 eV on Mo), with Bader's analysis of the density", "program": "our DFT code", "known_error": "In our tests on over 100 crystals, our DFT code's and VASP's mean charges of an element differed by 0.01 e in the median, and by about 0.3 e at most, in perchlorates, where our DFT code's match a calculation with all the electrons."}, "notes": ["Sites are numbered by element in the order of the structure's list, and are given only where an element's atoms differ by 0.05 e or more.", "A Bader charge is not an oxidation state: in a salt it's usually smaller, and in an alloy it also counts how the atoms share the space.", "Our own script averages the atoms' charges, and gives any maximum of the density on a bond between two like atoms of a non-metal or metalloid to those atoms.", "The remaining notes are on the crystal's structure and ground state.", "The gap in r²SCAN+U may be too narrow, but a U on Mo or W can also open a gap in a crystal that is really a metal.", "r²SCAN+U can choose the wrong magnetic order, or give one to a crystal that really has none."], "caution": "The crystal's structure or ground state is in some doubt; see the notes after the results.", "structure": {"cell": {"a": 13.539, "b": 19.635, "c": 9.664, "beta": 127.17}, "sites": [["Mo", "4a", 0, 0.0785, 0], ["Mo", "4a", 0.0027, 0.4108, 0.0023], ["Mo", "4a", 0.4809, 0.2563, 0.9654], ["P", "4a", 0.1342, 0.195, 0.3069], ["P", "4a", 0.1359, 0.1362, 0.8156], ["P", "4a", 0.1475, 0.4734, 0.8365], ["P", "4a", 0.2237, 0.3587, 0.7058], ["P", "4a", 0.253, 0.3096, 0.2576], ["P", "4a", 0.2663, 0.0241, 0.7766], ["P", "4a", 0.3445, 0.1376, 0.6524], ["P", "4a", 0.3482, 0.1979, 0.1508], ["P", "4a", 0.3573, 0.4687, 0.6729], ["O", "4a", 0.0244, 0.2134, 0.2991], ["O", "4a", 0.0384, 0.107, 0.8247], ["O", "4a", 0.0501, 0.465, 0.8616], ["O", "4a", 0.0949, 0.1678, 0.649], ["O", "4a", 0.1073, 0.1637, 0.1469], ["O", "4a", 0.1291, 0.3125, 0.5661], ["O", "4a", 0.1331, 0.469, 0.2258], ["O", "4a", 0.1352, 0.3314, 0.0902], ["O", "4a", 0.1518, 0.0089, 0.1276], ["O", "4a", 0.1569, 0.4037, 0.7632], ["O", "4a", 0.2173, 0.1438, 0.4636], ["O", "4a", 0.2164, 0.1903, 0.9672], ["O", "4a", 0.2253, 0.258, 0.3593], ["O", "4a", 0.2375, 0.0799, 0.8673], ["O", "4a", 0.2571, 0.41, 0.6109], ["O", "4a", 0.2802, 0.4769, 0.0212], ["O", "4a", 0.3283, 0.0642, 0.7041], ["O", "4a", 0.3313, 0.2677, 0.2154], ["O", "4a", 0.338, 0.3298, 0.8652], ["O", "4a", 0.3379, 0.3622, 0.3852], ["O", "4a", 0.35, 0.1893, 0.7696], ["O", "4a", 0.3646, 0.0179, 0.4255], ["O", "4a", 0.3682, 0.1419, 0.2689], ["O", "4a", 0.3888, 0.497, 0.8382], ["O", "4a", 0.4468, 0.2097, 0.1295], ["O", "4a", 0.4503, 0.1369, 0.6436], ["O", "4a", 0.4641, 0.4453, 0.6781]], "relaxed_in": "r²SCAN+U (U = 2.7 eV on Mo)", "starting_structure": "a measured one from the Crystallography Open Database"}, "values": {"mean_charges_e": {"Mo": 2.17, "P": 3.9, "O": -1.54}, "charges_of_unlike_sites_e": {"O1": -1.5, "O2": -1.51, "O3": -1.51, "O4": -1.51, "O5": -1.51, "O6": -1.51, "O7": -1.51, "O8": -1.51, "O9": -1.52, "O10": -1.61, "O11": -1.61, "O12": -1.6, "O13": -1.6, "O14": -1.61, "O15": -1.6, "O16": -1.6, "O17": -1.6, "O18": -1.61, "O19": -1.52, "O20": -1.51, "O21": -1.51, "O22": -1.51, "O23": -1.52, "O24": -1.51, "O25": -1.51, "O26": -1.51, "O27": -1.5}, "mean_basin_volumes_Å3": {"Mo": 12.7, "P": 2.8, "O": 16.3}}, "ground_state": {"method": "r²SCAN+U", "program": "our DFT code", "energy_above_hull_meV_per_atom": 0, "magnetic_order": "ferrimagnetic", "kind_of_order_is_decided_in_this_method": false}, "notes_on_the_results": {"notes": ["The remaining notes are on the crystal's structure and ground state.", "The magnetic order is undecided, since the lowest states are too close to rank with confidence. Its opposed Mo moments are equal, as in an antiferromagnet, and it counts as ferrimagnetic only because no symmetry relates their sites."]}, "run_times": {"this_property": ["Our DFT code, r²SCAN+U single point with Bader charges (78 atoms, 40 k-points, spin-polarised): 9.7 min on 16 vCPUs (AMD EPYC)."]}}